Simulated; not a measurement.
{"formula": "Hf2Zr3Al", "space_group": "Pmc2_1", "property": "electric field gradients and quadrupole couplings", "method": {"name": "r²SCAN", "program": "dft", "known_error": "In our tests on 74 crystals, 83 quadrupole couplings of various elements lay typically 10% from the measured ones, and within 25% four times in five, though small ones can be far off."}, "notes": ["The gradients are for atoms at rest. Vzz is the tensor's principal value of largest size. A coupling is the size of eQVzz/h, for the isotope's tabulated quadrupole moment Q (Stone, IAEA, INDC(NDS)-0833, 2021). A site's number counts its element's sites in the structure's order.", "Spin–orbit coupling is left out, which can move the gradients at and beside Hf. In our tests it moved some heavy elements' by next to nothing, and Bi's in Bi₂Se₃ by over half."], "values": {"sites": {"Hf1": {"Vzz_1e21_V_per_m2": -9.01, "asymmetry": 0.22, "isotope": "177Hf", "quadrupole_coupling_size_MHz": 734, "highest_NQR_line_MHz": 156}, "Hf2": {"Vzz_1e21_V_per_m2": 4.43, "asymmetry": 0.69, "isotope": "177Hf", "quadrupole_coupling_size_MHz": 361, "highest_NQR_line_MHz": 73.3}, "Zr1": {"Vzz_1e21_V_per_m2": -4.29, "asymmetry": 0.33, "isotope": "91Zr", "quadrupole_coupling_size_MHz": 18.3, "highest_NQR_line_MHz": 5.37}, "Zr2": {"Vzz_1e21_V_per_m2": 3.28, "asymmetry": 0.71, "isotope": "91Zr", "quadrupole_coupling_size_MHz": 13.9, "highest_NQR_line_MHz": 3.87}, "Zr3": {"Vzz_1e21_V_per_m2": -3.46, "asymmetry": 0.07, "isotope": "91Zr", "quadrupole_coupling_size_MHz": 14.7, "highest_NQR_line_MHz": 4.41}, "Al": {"Vzz_1e21_V_per_m2": 1.86, "asymmetry": 0.49, "Vzz_axis": "along c", "isotope": "27Al", "quadrupole_coupling_size_MHz": 6.58, "highest_NQR_line_MHz": 1.89}}}, "structure": {"cell": {"a": 5.061, "b": 9.35, "c": 5.53}, "sites": [["Hf", "2a", 0, 0.0866, 0], ["Hf", "2b", 0.5, 0.2639, 0.1427], ["Zr", "2a", 0, 0.2478, 0.4989], ["Zr", "2a", 0, 0.4343, 0.9329], ["Zr", "2b", 0.5, 0.0854, 0.6677], ["Al", "2b", 0.5, 0.4171, 0.6267]], "relaxed_in": "r²SCAN", "starting_structure": "a calculated one from the Alexandria database"}, "ground_state": {"method": "r²SCAN", "program": "dft", "energy_above_hull_meV_per_atom": 84, "magnetic_order": "none"}, "notes_on_the_results": {"notes": ["By Löwdin's projections, Al's p orbital along the axis of Vzz holds 0.75 electrons, and the two across it 0.87 each on average. These counts move charge from anions to cations, so they compare only between sites with like neighbours, and to about 0.03 electron. In our tests an imbalance of under 0.2 electron followed the gradient poorly.", "At Hf1, Hf2, Zr1, Zr2 and Zr3, a coarser mesh of k-points may change the gradient by up to a quarter, or by 0.04 × 10²¹ V/m² where it is small."]}, "run_times": {"this_property": ["r²SCAN single point with electric field gradients, 2 runs (12 atoms): 13 s (336 k-points) and 28 s (720 k-points) on 16 vCPUs (AMD EPYC).", "r²SCAN single point (12 atoms, 336 k-points): 25 s on 16 vCPUs (AMD EPYC).", "Together these used 18 vCPU-minutes."]}}